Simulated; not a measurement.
{"formula": "Sr2Ga7Si", "space_group": "P-4m2", "property": "electric field gradients and quadrupole couplings", "method": {"name": "r²SCAN", "program": "dft", "known_error": "In our tests on 74 crystals, 83 quadrupole couplings of various elements lay typically 10% from the measured ones, and within 25% four times in five, though small ones can be far off."}, "notes": ["The gradients are for atoms at rest. Vzz is the tensor's principal value of largest size. A coupling is the size of eQVzz/h, for the isotope's tabulated quadrupole moment Q (Stone, IAEA, INDC(NDS)-0833, 2021). A site's number counts its element's sites in the structure's order."], "caution": "Some of these results are doubtful; see the notes after them.", "structure": {"cell": {"a": 4.468, "c": 10.446}, "sites": [["Sr", "2g", 0, 0.5, 0.2522], ["Ga", "1a", 0, 0, 0], ["Ga", "1b", 0.5, 0.5, 0], ["Ga", "1c", 0.5, 0.5, 0.5], ["Ga", "2g", 0, 0.5, 0.6265], ["Ga", "2g", 0, 0.5, 0.8675], ["Si", "1d", 0, 0, 0.5]], "relaxed_in": "r²SCAN", "starting_structure": "a guess, made by putting other elements into a known structure and scaling its cell"}, "values": {"sites": {"Sr": {"Vzz_1e21_V_per_m2": 1.24, "asymmetry": 0.29, "isotope": "87Sr", "quadrupole_coupling_size_MHz": 9.16, "highest_NQR_line_MHz": 1.52}, "Ga1": {"Vzz_1e21_V_per_m2": -5.88, "asymmetry": 0.0, "Vzz_axis": "along c", "isotope": "69Ga", "quadrupole_coupling_size_MHz": 24.3, "highest_NQR_line_MHz": 12.1}, "Ga2": {"Vzz_1e21_V_per_m2": -6.45, "asymmetry": 0.0, "Vzz_axis": "along c", "isotope": "69Ga", "quadrupole_coupling_size_MHz": 26.7, "highest_NQR_line_MHz": 13.3}, "Ga3": {"Vzz_1e21_V_per_m2": -6.36, "asymmetry": 0.0, "Vzz_axis": "along c", "isotope": "69Ga", "quadrupole_coupling_size_MHz": 26.3, "highest_NQR_line_MHz": 13.1}, "Ga4": {"Vzz_1e21_V_per_m2": 3.33, "asymmetry": 0.56, "Vzz_axis": "at right angles to c", "isotope": "69Ga", "quadrupole_coupling_size_MHz": 13.8, "highest_NQR_line_MHz": 7.24}, "Ga5": {"Vzz_1e21_V_per_m2": -1.67, "asymmetry": 0.01, "Vzz_axis": "along c (towards a neighbouring Ga)", "isotope": "69Ga", "quadrupole_coupling_size_MHz": 6.9, "highest_NQR_line_MHz": 3.45}, "Si": {"Vzz_1e21_V_per_m2": -3.86, "asymmetry": 0.0}}}, "ground_state": {"method": "r²SCAN", "program": "dft", "energy_above_hull_meV_per_atom": 44, "magnetic_order": "none"}, "notes_on_the_results": {"notes": ["By Löwdin's projections, Ga1's p orbital along the axis of Vzz holds 0.77 electrons, and the two across it 0.61 each on average; Ga2's p orbital along the axis of Vzz holds 0.78 electrons, and the two across it 0.61 each on average; Ga3's p orbital along the axis of Vzz holds 0.78 electrons, and the two across it 0.62 each on average. These counts move charge from anions to cations, so they compare only between sites with like neighbours, and to about 0.03 electron. In our tests an imbalance of under 0.2 electron followed the gradient poorly.", "At Sr and Si, a coarser mesh of k-points may change the gradient by up to a quarter, or by 0.04 × 10²¹ V/m² where it is small."]}, "run_times": {"this_property": ["r²SCAN single point with electric field gradients (10 atoms, 1,960 k-points): 20 s on 16 vCPUs (AMD EPYC).", "r²SCAN single point with electric field gradients (10 atoms, 864 k-points): 44 s on 4 vCPUs (AMD EPYC).", "r²SCAN single point (10 atoms, 432 k-points): 33 s on 4 vCPUs (AMD EPYC).", "Together these used 10 vCPU-minutes."]}}